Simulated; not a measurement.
{"formula": "Sr2Al3", "space_group": "Fdd2", "property": "optical response and colour of a metal", "method": {"name": "r²SCAN", "program": "dft", "known_error": "In our tests on 21 metals, its reflectance near 633 nm missed the measured one by 4 percentage points in the median, but by 19 to 28 in copper, TiN and AuAl₂, and in an earlier test by 38 in VN."}, "notes": ["The spectrum is that of independent particles, without local fields or spin–orbit coupling. The free electrons' damping isn't calculated, but taken as 0.1 eV. The transitions between bands are smeared by 0.1 eV, and their lifetimes, which would smooth peaks and dips, are left out.", "A reflectance is a flat surface's at normal incidence, and the colour is that of its mirror reflection in daylight. They and ε are means over polarisations. The film is free-standing and has that mean ε, and the sunlight is AM1.5G. The sphere is far smaller than the wavelength, and a value for a range is a mean over photon energy. The dip is the lowest clear local minimum from 390 to 750 nm, and its place is only rough.", "The lowest plasmon is taken as the first energy at which ε₁ rises through zero with an ε₂ under 2, or under 5 if that zero is sharp. The strongest peak of energy loss can lie far higher. Over 8 eV ε₁ often grazes zero, so the plasmon can be many eV wide, and another zero could have counted. Its energy hasn't been tested against measurement."], "structure": {"cell": {"a": 10.467, "b": 16.585, "c": 6.443}, "sites": [["Sr", "16b", 0.0816, 0.2009, 0], ["Al", "8a", 0, 0, 0.2536], ["Al", "16b", 0.0802, 0.1256, 0.5028]], "relaxed_in": "r²SCAN", "starting_structure": "a calculated one from the Alexandria database"}, "values": {"unscreened_plasma_energy_of_free_electrons_eV": 2.62, "least_unscreened_plasma_energy_over_polarisations_eV": 1.85, "polarisation_of_plasmon_and_onset": "along a", "lowest_plasmon_eV": 11.3, "interband_onset_eV": null, "reflectance_percent": {"450 nm": 53, "550 nm": 60, "633 nm": 62, "650 nm": 62}, "permittivity_at_633_nm": {"ε1": -7.6, "ε2": 19}, "dip_in_reflectance": {"wavelength_nm": 400, "reflectance_percent": 50}, "interband_ε2": {"0.5 eV": 53, "0.75 eV": 38, "1 eV": 36, "1.25 eV": 37, "1.5 eV": 27, "2 eV": 18, "3 eV": 9.5, "5 eV": 4.2}, "plasmonic_quality_−ε1/ε2_at_633_nm": 0.41, "colour_CIELAB": {"L*": 82, "a*": -1, "b*": 6, "C*": 6}, "sunlight_absorbed_by_an_opaque_piece_percent": 40, "daylight_through_a_10_nm_film_percent": 29, "width_of_hyperbolic_range_eV": 0.0, "absorption_of_a_small_sphere_in_water_um2_per_um3": {"400 to 700 nm": 20, "700 to 1350 nm": 4.8}, "mean_interband_ε2_from_800_to_2500_nm": 37}, "ground_state": {"method": "r²SCAN", "program": "dft", "energy_above_hull_meV_per_atom": 64, "magnetic_order": "none"}, "notes_on_the_results": {"notes": ["The free electrons' plasma energy is 2.62 eV (3.6 along a, 1.8 along b and 2.1 along c). The plasmon is given for light polarised along a, where the crystal conducts best. With the transitions between bands, the lowest plasmon lies at 11.30 eV, where that polarisation's ε₁ rises through zero and ε₂, with the free electrons' part, is 0.18.", "For light polarised along a, the ε₂ of the transitions between bands is already over 1 at 0.3 eV, the lowest energy that is looked at, so no onset is given. A clear window, in which it stays under 1 just above the plasmon, is looked for only where the plasmon lies under 5 eV.", "At 633 nm, by axis, ε is −12 + 19i along a, −13 + 19i along b and 2.3 + 18i along c. Depending on the polarisation, it reflects 68% along a, 68% along b and 50% along c, a contrast of 19 points by the unrounded values.", "The absorption of a small sphere of it in water has no strong, clear peak between 0.5 and 5 eV, but rises to 129 μm² per μm³ by 5 eV. The sphere's plasmon needs ε₁ near −3.5 and a small ε₂.", "From 0.3 eV, the lowest energy that is looked at, to 2.34 eV, ε₁ is negative for one polarisation and positive for another, and that is the widest of several such stretches. But to count as hyperbolic it has to be larger in size than ε₂ in both, and no such range is 0.05 eV wide. Within that stretch it comes nearest at 0.72 eV, where ε is −29 + 49i along a, 32 + 46i along b and 10 + 28i along c."]}, "run_times": {"this_property": ["r²SCAN single point with independent-particle optics (10 atoms, 245 k-points, 127 bands, k·p interpolation between the k-points): 1.8 min on 4 vCPUs (AMD EPYC)."]}}